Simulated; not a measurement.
{"formula": "WPdPt4", "space_group": "Pmmm", "property": "electric field gradients and quadrupole couplings", "method": {"name": "r²SCAN", "program": "our DFT code", "known_error": "These runs use's own PAW data, which differ from the ground state's."}, "notes": ["The gradients are for atoms at rest. Vzz is the tensor's principal value of largest size. A coupling is the size of eQVzz/h, for the isotope's tabulated quadrupole moment Q (Stone, IAEA, INDC(NDS)-0833, 2021). A site's number counts its element's sites in the structure's order.", "Spin–orbit coupling is left out, which can move the gradients at and beside W and Pt. In our tests it moved some heavy elements' by next to nothing, and Bi's in Bi₂Se₃ by over half."], "caution": "Some of these results are doubtful; see the notes after them.", "structure": {"cell": {"a": 2.762, "b": 3.982, "c": 8.292}, "sites": [["W", "1a", 0, 0, 0], ["Pd", "1h", 0.5, 0.5, 0.5], ["Pt", "2q", 0, 0, 0.3276], ["Pt", "2t", 0.5, 0.5, 0.1616]], "relaxed_in": "r²SCAN", "starting_structure": "a calculated one from the Alexandria database"}, "values": {"sites": {"W": {"Vzz_1e21_V_per_m2": 5.39, "asymmetry": 0.57}, "Pd": {"Vzz_1e21_V_per_m2": -0.38, "asymmetry": 0.83, "isotope": "105Pd", "quadrupole_coupling_size_MHz": 6.07, "highest_NQR_line_MHz": 1.65}, "Pt1": {"Vzz_1e21_V_per_m2": 11.7, "asymmetry": 0.1, "Vzz_axis": "along c (along its bonds to Pt and W)"}, "Pt2": {"Vzz_1e21_V_per_m2": -3.79, "asymmetry": 0.95, "Vzz_axis": "along c (along its bonds to Pd and Pt)"}}}, "ground_state": {"method": "r²SCAN", "program": "our DFT code", "energy_above_hull_meV_per_atom": 26, "magnetic_order": "none"}, "notes_on_the_results": {"notes": ["By Löwdin's projections in our DFT code, Pt1's d orbitals hold 9.01 electrons, and dxy + dx²−y² − (dxz + dyz)/2 − dz² is +0.08, with z along the axis of Vzz; Pt2's d orbitals hold 8.87 electrons, and dxy + dx²−y² − (dxz + dyz)/2 − dz² is −0.04, with z along the axis of Vzz. These counts move charge from anions to cations, so they compare only between sites with like neighbours, and to about 0.03 electron. A positive imbalance makes Vzz more positive, but uneven p orbitals, which aren't counted, often outweigh it.", "The gradient at Pd, Pt1 and Pt2 is what is left of large parts that cancel. In our repeats of gradients over 0.3 × 10²¹ V/m² that passed our other checks, our DFT code's and VASP's sizes differed by over a quarter at 3 of 36 sites of Pd.", "At W and Pd, a coarser mesh of k-points may change the gradient by up to a quarter, or by 0.04 × 10²¹ V/m² where it is small.", "We haven't compared a gradient at W, Pt1 and Pt2 with measurement, so the known error doesn't cover it.", "Where the asymmetry is near 1, Vzz's sign and axis say little."]}, "run_times": {"this_property": ["Our DFT code, r²SCAN single point with electric field gradients (6 atoms, 4,116 k-points): 84 s on 4 vCPUs (Intel Xeon).", "Our DFT code, r²SCAN single point with electric field gradients on a coarser k-mesh as a check (6 atoms, 2,040 k-points): 53 s on 4 vCPUs (Intel Xeon).", "Our DFT code, r²SCAN single point (6 atoms, 936 k-points): 66 s on 4 vCPUs (Intel Xeon).", "Together these used 14 vCPU-minutes."]}}